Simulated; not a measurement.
{"formula": "BaNi2(AsO4)2", "space_group": "R-3", "property": "Bader charges", "method": {"name": "r²SCAN+U (U = 2.4 eV on Ni), with Bader's analysis of the density", "program": "our DFT code", "known_error": "In our tests on over 100 crystals, our DFT code's and VASP's mean charges of an element differed by 0.01 e in the median, and by about 0.3 e at most, in perchlorates, where our DFT code's match a calculation with all the electrons."}, "notes": ["A Bader charge is not an oxidation state: in a salt it's usually smaller, and in an alloy it also counts how the atoms share the space.", "Our own script averages the atoms' charges, and gives any maximum of the density on a bond between two like atoms of a non-metal or metalloid to those atoms.", "The remaining notes are on the crystal's structure and ground state.", "In our tests on oxides of divalent Mn or Ni, the gap in r²SCAN with a U was mostly too narrow, by up to 1.8 eV.", "r²SCAN+U can choose the wrong magnetic order, or give one to a crystal that really has none."], "values": {"mean_charges_e": {"Ba": 1.7, "Ni": 1.38, "As": 2.77, "O": -1.25}, "mean_basin_volumes_Å3": {"Ba": 24.9, "Ni": 8.4, "As": 7.7, "O": 13.9}}, "structure": {"cell": {"a": 4.961, "c": 23.681}, "sites": [["Ba", "3a", 0, 0, 0], ["Ni", "6c", 0, 0, 0.1688], ["As", "6c", 0, 0, 0.4268], ["O", "6c", 0, 0, 0.3566], ["O", "18f", 0.0099, 0.3341, 0.1157]], "relaxed_in": "r²SCAN+U (U = 2.4 eV on Ni)", "starting_structure": "a measured one from the Crystallography Open Database"}, "ground_state": {"method": "r²SCAN+U", "program": "our DFT code", "energy_above_hull_meV_per_atom": 0, "magnetic_order": "antiferromagnetic"}, "run_times": {"this_property": ["Our DFT code, r²SCAN+U single point with Bader charges (26 atoms, 128 k-points, spin-polarised): 49 s on 16 vCPUs (AMD EPYC)."]}}